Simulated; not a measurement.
{"formula": "Y8RuZn2", "space_group": "C2/m", "property": "orbital make-up of the electronic states", "method": {"name": "r²SCAN, with Löwdin's projections of the states", "program": "our DFT code", "known_error": "In our tests on 61 crystals, our DFT code and VASP agreed within 0.05 eV on a centre and 1 point on a share nine times in ten, but another choice of orbitals often changes a share by 10 to 60% of itself, and typically moves a centre by 0.1 eV, or by 0.3 for an early metal's d and 0.7 for a metal's p."}, "notes": ["Our DFT code projects the states on free atoms' orbitals, made orthogonal by Löwdin's method, and our own script averages over energy, so counts and shares are approximate.", "A shell's centre is the mean energy of the middle 80% of its filled states, over all its element's atoms, and its marks are the means around their 10% and 90% points. Its count includes its share of the bonds, so a formally empty shell has one too.", "In our tests against measurement (in arXiv:1505.05245 and arXiv:2007.11150), r²SCAN put the d states of Zn and Cd 1.6 to 3.2 eV too high.", "Energies are from the Fermi level, and states are counted down to −12 eV, or −17 for Y 4d and Zn 3d. A shell may have gaps between its marks, so its centre is a mean and needn't be a level. Weight in a distant band can pull a mark far out, and the centre too.", "Densities of states are of both spins, and are converged to about 5%, except beside narrow peaks and in dips. Those at the Fermi level are averaged over about 0.1 eV, so beside a steep edge they take in its tail.", "The rest of the states lies in shells that aren't named, such as most elements' outer s, or in no orbital, as between the atoms. Most metals' empty p shells aren't projected on, so their neighbours' counts and shares take in part of that weight.", "The d shell of Y is wide enough to take in part of the neighbours' states, so its weight in the filled states and at the Fermi level can be too high."], "caution": "The crystal's structure or ground state is in some doubt; see the notes after the results.", "values": {"filled_shells": {"Y 4d": {"electrons_per_atom": 2.2, "centre_eV": -1.4, "lower_mark_eV": -3.2, "upper_mark_eV": -0.4}, "Ru 4d": {"electrons_per_atom": 7.5, "centre_eV": -2.02, "lower_mark_eV": -2.5, "upper_mark_eV": -1.3}, "Zn 3d": {"electrons_per_atom": 9.9, "centre_eV": -7.25, "lower_mark_eV": -7.3, "upper_mark_eV": -7.2}}, "states_at_the_fermi_level_per_eV_per_atom": 0.53, "mean_states_per_eV_per_atom_in_ranges_from_the_fermi_level": {"−1.5 to 0 eV": 0.83, "−0.3 to 0 eV": 0.54, "0 to 0.3 eV": 0.63, "0 to 1.5 eV": 1.16}, "shares_at_the_fermi_level_percent": {"Y 4d": 80, "Ru 4d": 4, "the rest": 16}, "states_at_the_fermi_level_per_eV_per_atom_of_its_element": {"Y 4d": 0.58, "Ru 4d": 0.24, "Zn 3d": 0.009}}, "structure": {"cell": {"a": 17.595, "b": 5.182, "c": 6.756, "beta": 108.31}, "sites": [["Y", "4i", 0.0889, 0, 0.4334], ["Y", "4i", 0.1613, 0, 0.9688], ["Y", "4i", 0.3024, 0, 0.685], ["Y", "4i", 0.4725, 0, 0.2072], ["Ru", "2a", 0, 0, 0], ["Zn", "4i", 0.3168, 0, 0.2796]], "relaxed_in": "r²SCAN", "starting_structure": "a calculated one from the Alexandria database"}, "ground_state": {"method": "r²SCAN", "program": "our DFT code", "energy_above_hull_meV_per_atom": 38, "magnetic_order": "ferromagnetic", "kind_of_order_is_decided_in_this_method": false}, "notes_on_the_results": {"notes": ["Within 1.5 eV of the Fermi level the density of states, per eV and atom and averaged over about 0.1 eV, is highest (1.63) at +1.25 eV. Within 1.5 eV of the Fermi level it is lowest (0.53) at the Fermi level.", "The remaining notes are on the crystal's structure and ground state.", "The magnetic order is undecided, since a rougher run with opposed spins, which are slight within the atomic spheres, ended near or below parallel spins and wasn't followed up. DFT often gives a metal weak moments that the real one lacks, so this one's may not be real."]}, "run_times": {"this_property": ["Our DFT code, r²SCAN single point with density of states (11 atoms, 294 k-points, 1,690-point k-mesh for the density of states, spin-polarised): 3.6 min on 16 vCPUs (AMD EPYC)."]}}